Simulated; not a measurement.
{"step": "Al(acac)(CH3)* → Al(acac)* + CH3*", "abbreviations": {"acac": "acetylacetonate, C5H7O2"}, "face": "CoAl(110)", "about": "Part of a network of reactions for the thermal atomic layer deposition of CoAl on itself. The slab was cut from the crystal at rev-vdW-DF2's lattice (a = 2.839 Å), and is 6.2 Å thick, with its lowest 50% of atoms held and Al and Co outermost. It's the face that NiAl and RhAl have lowest in rev-vdW-DF2, and its surface energy is 5% above that of CoAl's own lowest, (210), at the middle of the film's range of chemical potentials. In rev-vdW-DF2's tests of this slab with Cl, CO and an adatom, a finer k-mesh than the energies' moved an energy of adsorption by up to 0.02 eV (0.8%), a wider cell (where the site was the same) by 0.006 eV (0.3%), and more held layers by 0.04 eV (1.9%), where the percentages are of those energies' mean size. The clean slab has no moment in rev-vdW-DF2, but r²SCAN+rVV10 has a magnetic state that is 41 meV an atom lower, which isn't used.", "method": "Plane-wave PAW DFT in our DFT code. rev-vdW-DF2 made the structures and vibrations, from starts that learned potentials proposed, and r²SCAN+rVV10, optB88-vdW and RPBE are single points on those structures. optB88-vdW is close kin to rev-vdW-DF2, so their agreement shows little, and RPBE has no dispersion, so it binds large fragments too weakly. A star marks what is adsorbed. Each fragment is alone in its cell on a clean face, where a film that grows is crowded and rough. Energies are electronic, with no zero-point energy unless they say so. The slab is Al32Co32, with its lowest 32 atoms held, in a cell of 0.91 nm² by 25 Å, with a dipole correction. Its k-mesh is 2×2 shifted for structures and 3×3 shifted for energies, which are extrapolated from a Gaussian smearing of 0.2 eV. Each energy had a search for lower electronic states. rev-vdW-DF2's also tested for a magnet, and the other methods have spin only where it found one. Wavenumbers are with the slab held still, so by the reduced mass the stretch of a bond to one of its atoms is too low, by up to about half where that atom is much the lighter. Reactants and products are each at their lowest found, and apart, from runs that aren't among those timed here. Atoms count as bonded within 1.22 times the sum of their covalent radii plus 0.1 Å, and hollows of different stacking aren't told apart.", "search": "The learned potential PET-MAD began 18 scans and 40 guesses with the bonds half made, and refined the lowest, which it also tried at 24 other places. Another learned potential climbed from 32 copies of the lowest tops. DFT tried 3 of the lowest paths, and a lower one may exist. Moves between sites and conformers are taken to be faster than the step. One calculator jumped between all these structures, which is the likely cause of any warning on its trajectory's energy.", "known_errors": ["Against 15 barriers of small molecules on Ru, Rh, Ir and NiAl, derived from measurements (three are those of functionals that match molecular beams, one of them RPBE), the mean absolute error was 0.41 eV (46% of the mean size) in rev-vdW-DF2, 0.50 (55%) in r²SCAN+rVV10, 0.35 (39%) in optB88-vdW and 0.16 (18%) in RPBE. On average rev-vdW-DF2 put the 7 from the gas 0.56 eV (77%) too low, the 5 splittings on the surface 0.29 eV (31%) too low and the 3 recombinations 0.28 eV (22%) too high. In rev-vdW-DF2, 29 differences between them of over 0.2 eV (0.87 on average) were 58% off, and 86% had the right sign. So rev-vdW-DF2 missed our pass mark (0.2 eV and 25%, with differences under 50% off and 85% right in sign). RPBE met it. Trends between faces are barely tested. No measured case had a halogen, a precursor or a large ligand, or was on Mo or a silicide.", "In all 26 whole reactions that were checked against tabulated enthalpies (of metal halides, carbonyls and RuO₄), all four methods put the way from the gaseous precursor to the film too far uphill, by a mean 1.6 to 1.9 eV a molecule (47% to 57% of the mean size). Their spread doesn't show this error, and how it's shared among the steps is unknown.", "A random 162 steps were searched again on PET-MAD alone, about three times as hard and from another seed. In rev-vdW-DF2 its top was over 0.1 eV lower (about 14% of a typical barrier) in 24, and that much higher in 11. Only 10 of the lower ones were converged saddles that lead to the products, and those were at most 0.5 eV lower.", "As a test of the program alone, VASP made r²SCAN+rVV10 single points on the same structures for 1099 steps of smaller fragments without spin. Its barriers differed from our DFT code's by a mean 0.004 eV (0.6% of their mean size), and by at most 0.03."], "outcome": "The top is a saddle that was converged on DFT's forces, with a negative curvature along its mode. DFT relaxations from its two sides gave the structures before and after it. Those could stop at 0.05 eV/Å, so either may be a shelf and no true minimum.", "top_above_the_reactants_eV": {"rev-vdW-DF2": 0.54, "r²SCAN+rVV10": 0.52, "optB88-vdW": 0.54, "RPBE": -0.28, "range": "0.82 eV, 174% of their mean size (0.02 eV without RPBE)"}, "reaction_energy_eV": {"rev-vdW-DF2": 0.13, "r²SCAN+rVV10": 0.03, "optB88-vdW": 0.18, "RPBE": -0.73, "range": "0.91 eV, 340% of their mean size (0.15 eV without RPBE)", "signs": "differ, but only by RPBE's"}, "rates": {"about": "By transition-state theory, at kT/h over the highest in free energy of the top and the two sides, with no tunnelling, diffusion or count of equivalent paths. Where two fragments meet, a constant is per site, and is to be multiplied by both coverages. The adsorbate's atoms vibrate harmonically on a rigid slab, with imaginary modes and those under 50 cm⁻¹ raised to that, which understates the entropy of what is loosely bound.", "°C": [200, 300, 400], "forward": {"rev-vdW-DF2_zero_point_change_to_the_top_eV": 0.02, "rev-vdW-DF2_prefactor_over_the_top_at_300_°C_per_s": "1.8e+14", "log10_rate_constant_per_s": {"rev-vdW-DF2": [8.2, 9.3, 10.1], "r²SCAN+rVV10": [8.5, 9.5, 10.3], "optB88-vdW": [8.2, 9.3, 10.1], "RPBE": [13.0, 13.1, 13.1], "range": [4.8, 3.8, 3.0], "range_without_RPBE": [0.3, 0.2, 0.2]}}, "backward": {"rev-vdW-DF2_zero_point_change_to_the_top_eV": 0.01, "rev-vdW-DF2_prefactor_over_the_top_at_300_°C_per_s": "4.9e+12", "log10_rate_constant_per_s": {"rev-vdW-DF2": [8.1, 8.9, 9.5], "r²SCAN+rVV10": [7.4, 8.3, 9.0], "optB88-vdW": [8.7, 9.4, 9.9], "RPBE": [3.7, 5.1, 6.1], "range": [5.0, 4.3, 3.8], "range_without_RPBE": [1.3, 1.1, 0.9]}}}, "in_rev-vdW-DF2": {"apart": {"Al(acac)(CH3)*": "Al to 2 Al and 1 Co; C to 1 Co (×2); O to 1 Al (×2); C to 1 Al and 1 Co", "Al(acac)*": "Al to 2 Al and 2 Co", "CH3*": "C to 1 Al and 2 Co"}, "along_the_path": {"before": {"eV_against_the_top_on_the_structures_mesh": -0.06, "parting_Al1–C2_Å": 2.11, "bonded": "Al to 2 Al and 2 Co; C to 1 Co"}, "top": {"eV_against_the_top_on_the_structures_mesh": 0.0, "parting_Al1–C2_Å": 2.37, "bonded": "Al to 2 Al and 2 Co; C to 1 Co"}, "after": {"eV_against_the_top_on_the_structures_mesh": -0.18, "parting_Al1–C2_Å": 2.95, "bonded": "Al to 2 Al and 2 Co; C to 2 Co; H to 1 Co"}}, "at_the_top": {"bonds_to_the_slab_Å": {"Al1–Co(s)": [2.36, 2.37], "Al1–Al(s)": [2.81, 2.81], "C2–Co(s)": [2.11]}, "own_bonds_Å": {"Al1–C2": 2.37, "C6–C10": 1.49, "Al1–O11": 1.84, "C10–O11": 1.3, "C10–C12": 1.4, "C12–C14": 1.4, "C14–C15": 1.49, "Al1–O19": 1.84, "C14–O19": 1.3}, "bader_charge_e": 0.6, "bader_charges_e": {"Al1": 2.02, "C2": -0.47, "C6": 0.01, "C10": 0.72, "O11": -1.31, "C12": -0.05, "C14": 0.72, "C15": 0.01, "O19": -1.31}, "work_function_eV": {"clean": 5.0, "with_it": 3.38}, "d_band_centre_of_the_bonded_atoms_when_clean_eV": -0.72, "largest_move_of_a_slab_atom_Å": 0.24, "wavenumbers_cm-1": "85i 23 37 45 101 103 109 120 132 163 164 172 223 256 265 372 374 389 410 529 533 603 618 637 689 711 780 933 937 1001 1007 1012 1016 1169 1218 1284 1339 1346 1354 1370 1398 1410 1412 1425 1428 1516 1519 2633 2870 2925 2927 2928 2995 2996 3052 3053 3120", "structure_Å": "Al1 0.00 0.00 1.81; C2 -1.38 -1.93 1.97; H3 -2.02 -2.85 1.86; H4 -2.02 -1.28 2.60; H5 -0.55 -2.30 2.61; C6 3.12 0.04 4.40; H7 3.43 0.72 5.20; H8 3.15 -1.00 4.75; H9 3.82 0.11 3.55; C10 1.75 0.34 3.89; O11 1.27 -0.51 3.04; C12 1.05 1.50 4.28; H13 1.53 2.18 4.98; C14 -0.27 1.77 3.88; C15 -1.02 2.96 4.38; H16 -1.17 3.65 3.53; H17 -2.02 2.65 4.72; H18 -0.49 3.48 5.19; O19 -0.91 1.02 3.03; Al(s) -1.72 1.15 -0.10; Al(s) 1.66 -1.24 -0.10; Co(s) 0.77 1.08 -0.16; Co(s) -0.89 -1.26 0.03"}}, "notes": ["In RPBE the top lies below the reactants or the products, so the barrier is only the rise to the higher of those."], "doubts": ["Some of these results are doubtful; see the notes after them."], "notes_on_the_results": {"doubts": ["Al(acac)(CH3)* had the program's warning on its electronic state: unconfirmed nonmagnetic state."]}, "run_times": ["a search for a fragment's poses with the learned potential PET-MAD (83 atoms): 586 s on 16 vCPUs (AMD EPYC).", "a search for a step's saddles with the learned potential PET-MAD (83 atoms): 1,237 s on 16 vCPUs (AMD EPYC).", "rev-vdW-DF2 search for a saddle and its ends in our DFT code, with the learned potential PET-MAD choosing the steps, 2 runs (83 atoms): 320 to 729 s each on 16 vCPUs (Intel Xeon).", "rev-vdW-DF2 relaxation of a slab in our DFT code (64 atoms): 17 s on 16 vCPUs (AMD EPYC).", "rev-vdW-DF2 single point on a slab in our DFT code, with a search for lower electronic states, 3 runs (64 to 83 atoms): 11 to 460 s each on 16 vCPUs (AMD EPYC, Intel Xeon).", "r²SCAN+rVV10 single point on a slab in our DFT code, with a search for lower electronic states, 2 runs (64 to 83 atoms): 66 to 112 s each on 16 vCPUs (AMD EPYC, Intel Xeon).", "optB88-vdW single point on a slab in our DFT code, with a search for lower electronic states, 2 runs (64 to 83 atoms): 23 to 32 s each on 16 vCPUs (AMD EPYC).", "RPBE single point on a slab in our DFT code, with a search for lower electronic states, 2 runs (64 to 83 atoms): 18 to 53 s each on 16 vCPUs (AMD EPYC, Intel Xeon).", "searches for saddles and their ends with a learned potential, and not DFT (83 atoms): 11 s on one shared H100.", "rev-vdW-DF2 force constants of an adsorbate by finite differences in our DFT code, 4 runs (83 atoms): 218 to 486 s each on 16 vCPUs (AMD EPYC, Intel Xeon)."]}